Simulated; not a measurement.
{"formula": "Cr2Pd4Pt3", "space_group": "C2/m", "property": "orbital make-up of the electronic states", "method": {"name": "r²SCAN, with Löwdin's projections of the states", "program": "our DFT code", "known_error": "In our tests on 61 crystals, our DFT code and VASP agreed within 0.05 eV on a centre and 1 point on a share nine times in ten, but another choice of orbitals often changes a share by 10 to 60% of itself, and typically moves a centre by 0.1 eV, or by 0.3 for an early metal's d and 0.7 for a metal's p."}, "notes": ["Our DFT code projects the states on free atoms' orbitals, made orthogonal by Löwdin's method, and our own script averages over energy, so counts and shares are approximate.", "A shell's centre is the mean energy of the middle 80% of its filled states, over all its element's atoms, and its marks are the means around their 10% and 90% points. Its count includes its share of the bonds, so a formally empty shell has one too.", "Energies are from the Fermi level, and states are counted down to −12 eV, or −17 for Cr 3d. A shell may have gaps between its marks, so its centre is a mean and needn't be a level. Weight in a distant band can pull a mark far out, and the centre too.", "Densities of states are of both spins, and are converged to about 5%, except beside narrow peaks and in dips. Those at the Fermi level are averaged over about 0.1 eV, so beside a steep edge they take in its tail.", "The rest of the states lies in shells that aren't named, such as most elements' outer s, or in no orbital, as between the atoms. Most metals' empty p shells aren't projected on, so their neighbours' counts and shares take in part of that weight.", "These states are calculated without spin–orbit coupling, which would split Pt 5d.", "The remaining notes are on the crystal's structure and ground state.", "r²SCAN puts the magnetic metals Cr, Fe and Co too low in energy beside many of their compounds, so one that has been made can seem unstable, most of all where that element is among its competing phases.", "r²SCAN can give a metal moments that are too large, or that the real one lacks, and can choose the wrong order."], "structure": {"cell": {"a": 8.753, "b": 3.903, "c": 8.236, "beta": 108.85}, "sites": [["Cr", "4i", 0.3339, 0, 0.7763], ["Pd", "4i", 0.0036, 0, 0.669], ["Pd", "4i", 0.3329, 0, 0.1082], ["Pt", "2a", 0, 0, 0], ["Pt", "4i", 0.3308, 0, 0.4445]], "relaxed_in": "r²SCAN", "starting_structure": "a calculated one from the Alexandria database"}, "values": {"filled_shells": {"Cr 3d": {"electrons_per_atom": 4.8, "centre_eV": -1.88, "lower_mark_eV": -4.7, "upper_mark_eV": -0.3}, "Pd 4d": {"electrons_per_atom": 9.3, "centre_eV": -2.97, "lower_mark_eV": -5.2, "upper_mark_eV": -0.8}, "Pt 5d": {"electrons_per_atom": 9.0, "centre_eV": -3.25, "lower_mark_eV": -5.4, "upper_mark_eV": -0.7}}, "states_at_the_fermi_level_per_eV_per_atom": 1.13, "mean_states_per_eV_per_atom_in_ranges_from_the_fermi_level": {"−1.5 to 0 eV": 1.36, "−0.3 to 0 eV": 1.31, "0 to 0.3 eV": 0.88, "0 to 1.5 eV": 0.49}, "shares_at_the_fermi_level_percent": {"Pd 4d": 35, "Pt 5d": 31, "Cr 3d": 26, "the rest": 8}, "states_at_the_fermi_level_per_eV_per_atom_of_its_element": {"Cr 3d": 1.32, "Pd 4d": 0.9, "Pt 5d": 1.04}}, "ground_state": {"method": "r²SCAN", "program": "our DFT code", "energy_above_hull_meV_per_atom": 49, "magnetic_order": "antiferromagnetic"}, "notes_on_the_results": {"notes": ["Within 1.5 eV of the Fermi level the density of states, per eV and atom and averaged over about 0.1 eV, is highest (1.68) at the lower end of that range. Within 1.5 eV of the Fermi level it is lowest (0.24) at +1.20 eV."]}, "run_times": {"this_property": ["Our DFT code, r²SCAN single point with density of states (18 atoms, 225 k-points, 1,224-point k-mesh for the density of states, spin-polarised): 3.2 min on 16 vCPUs (AMD EPYC)."]}}